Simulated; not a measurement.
{"material": "amorphous SiO₂/largely crystalline HfO₂ with an oxide layer of 50% Sr and 50% Y", "family": "dipole layers between amorphous silica and largely crystalline hafnia", "design": {"dopant": "Sr", "codopant": "Y", "share": 50}, "added_cations_1e14_per_cm2": {"Sr": 3.63, "Y": 3.63}, "method": "Learned potentials made this structure. NEP89 quenched the two films, and PET-MAD relaxed them, and then, with every mass set to 25 u, melted the middle of the stack at 5000 K, held it at 3200 K for 4.5 ps, cooled it to 1400 K in 9 ps and then to 100 K, and relaxed it. r²SCAN at 500 eV (PAW, Γ point, dipole correction) then relaxed it for up to 12 steps, towards 0.12 eV/Å. Atoms tagged 0 stayed where the potentials put them, and those tagged 2 moved as one body. The undoped stacks' and crystalline oxides' values were calculated beforehand in the DFT code, with the same PAW files. A threshold shift is the vacuum step of a blank, which is the same stack with a layer of HfO₂, less this stack's.", "check_against_measurements": "This method missed its check: for six elements, differences between mean shifts were 0.32 V off, where 0.25 was allowed and predicting no change gives 0.44. That supports a large change's direction, and not its size. The other quantities are unchecked. Measured with Sr alone, in other stacks: the most negative of five caps of unknown dose (Kirsch et al., Applied Physics Letters, 2008), whose shifts were 0.25 to 0.6 V in size (Sivasubramani et al., VLSI Symposium 2007). Measured with Y alone, in other stacks: −0.14 V for 0.1 nm of its oxide, and −0.22 V for 0.7 nm (Zheng et al., IEEE Transactions on Electron Devices, 2022).", "limits": "There is no silicon channel, gate metal or fixed charge, and the layer was put at the interface by hand. The potentials have no explicit long-range electrostatics. PET-MAD's energies favour large dipoles more than r²SCAN's do, so it probably exaggerates differences between layers. The slab's free faces can set its gap. The melt's height is fixed by an assumed volume for each oxide, which the added thickness mostly repeats.", "note": "This is one small glass. Its step scatters from glass to glass by 0.6 to 1.2 V, depending on the layer, so only the mean of many is a prediction. A state's shares are as the DFT code divides it among the atoms, and another division would give other shares.", "zero_of_the_shifts": "The blank only adds HfO₂ to HfO₂, which should shift nothing, yet its vacuum step lies 0.26 ± 0.05 V from that of the stack with no layer, for an unknown cause. So the zero of these shifts is unsure by about that much, and those from the blank were mostly more negative than the measured ones.", "threshold_shift_of_all_cells_V": {"mean": -0.611, "standard_error": 0.078, "cells": 128, "mean_from_the_stack_with_no_layer": -0.346}, "r2SCAN": {"vacuum_step_hafnia_less_silica_eV": -0.763, "slab_gap_eV": 3.766, "highest_filled_state_shares": {"Si": 0.01, "O": 0.94, "Hf": 0.01, "Sr": 0.0, "Y": 0.04}, "lowest_empty_state_shares": {"Si": 0.0, "O": 0.39, "Hf": 0.61, "Sr": 0.0, "Y": 0.0}, "threshold_shift_V": -1.15, "largest_force_left_eV_per_angstrom": 0.12, "dopants": {"Sr": {"effective_coordination_number": 5.67, "oxygen_bond_angstrom": 2.558, "share_of_its_oxygens_on_Si": 0.63, "share_of_its_oxygens_on_Hf": 0.47}, "Y": {"effective_coordination_number": 5.02, "oxygen_bond_angstrom": 2.225, "share_of_its_oxygens_on_Si": 0.57, "share_of_its_oxygens_on_Hf": 0.57}}, "Si_O_Si_bridges": 39, "oxygens_on_one_Si": 18, "O_O_bonds": 0}, "structure_from_the_learned_potentials": {"cell_angstrom": [10.5, 10.5, 29.0], "elements": "Si Si O O O O Si Si O Si Si Si O O Si O O O O O Si Si Si O Si Si O O Si Si O Si O O O O O Si Si O O O O O O O O O O O Si O Si O O O Si O O O Si O O O O O O O O Si Si O O O O O O O O Hf Hf O Hf Hf O O Hf O O Hf Hf O O O Hf O O O O O O O Hf O O Hf Hf Hf Hf O O Hf Hf O O O Hf Hf O O O O O O Hf O O Hf Hf O O O O Hf O O Hf O O O Hf O Hf O O Sr O Y O O O Y Sr O O Sr Y Y Sr O O O", "tags": "010100010111011111010101011000001110111100011011101101011010000110011010122222112222222112211212121211111112222112212221112122121212211111221111111111111111111111", "positions_angstrom": [[0.085, 1.847, 6.198], [1.112, 8.292, 9.308], [5.733, 1.923, 8.86], [4.151, 3.027, 12.285], [9.48, 2.924, 5.567], [9.494, 8.159, 6.138], [8.336, 3.964, 6.194], [5.917, 6.467, 15.512], [6.788, 7.422, 5.908], [3.038, 2.748, 11.208], [6.828, 1.342, 9.912], [3.657, 0.315, 14.156], [6.843, 3.628, 5.619], [2.341, 6.651, 15.904], [6.012, 8.749, 10.458], [5.228, 0.18, 13.983], [6.353, 10.323, 10.163], [2.486, 1.221, 10.886], [8.656, 5.58, 6.089], [8.857, 1.385, 13.184], [0.212, 9.227, 6.489], [1.48, 4.887, 12.472], [4.4, 2.756, 8.465], [0.063, 5.542, 11.818], [8.275, 7.118, 6.57], [8.628, 7.218, 9.709], [1.789, 9.169, 10.506], [4.267, 8.167, 5.126], [3.259, 9.254, 5.877], [3.869, 7.798, 8.245], [1.657, 8.867, 5.766], [5.261, 3.991, 5.88], [8.739, 3.795, 12.208], [7.399, 6.95, 13.143], [0.335, 0.059, 12.116], [4.216, 2.88, 5.255], [5.348, 8.498, 11.887], [7.776, 2.528, 12.683], [9.834, 10.496, 13.392], [3.591, 3.3, 9.741], [1.594, 2.156, 5.649], [10.28, 0.24, 6.002], [2.362, 7.375, 8.673], [4.993, 8.056, 9.392], [4.893, 5.815, 14.438], [8.092, 7.309, 8.19], [8.334, 1.569, 9.304], [2.853, 10.091, 12.842], [9.945, 3.643, 9.855], [3.715, 9.208, 7.447], [9.454, 4.651, 11.008], [8.88, 9.238, 13.575], [5.203, 6.975, 5.806], [8.43, 5.717, 10.338], [8.313, 3.641, 7.774], [0.94, 4.51, 13.978], [1.871, 10.406, 11.58], [0.012, 2.103, 7.799], [10.239, 7.539, 9.839], [4.516, 6.73, 7.245], [3.172, 1.799, 5.926], [5.078, 5.465, 5.18], [3.427, 1.845, 7.537], [0.724, 7.792, 14.198], [1.63, 3.506, 11.616], [3.462, 0.288, 5.369], [4.916, 3.97, 7.492], [7.003, 3.148, 13.946], [6.899, 2.083, 11.394], [9.313, 2.744, 8.668], [0.984, 7.48, 15.79], [0.502, 9.185, 8.107], [0.727, 9.493, 19.886], [4.432, 4.242, 22.061], [1.955, 2.487, 23.818], [4.764, 5.992, 23.872], [10.014, 2.484, 23.873], [1.956, 5.989, 23.819], [5.781, 1.274, 18.545], [9.433, 5.993, 18.053], [3.321, 9.489, 22.345], [7.204, 9.49, 23.817], [5.909, 7.738, 23.447], [0.658, 4.234, 23.448], [4.432, 0.74, 22.062], [1.904, 7.739, 21.86], [0.657, 7.735, 23.447], [0.885, 8.919, 16.623], [3.056, 0.846, 17.824], [0.66, 0.735, 23.448], [8.572, 9.488, 22.345], [2.8, 1.596, 14.712], [5.847, 6.259, 19.796], [9.684, 0.736, 22.06], [7.072, 3.728, 15.979], [7.154, 7.735, 21.86], [0.176, 0.467, 14.7], [1.955, 9.487, 23.818], [5.231, 3.13, 16.47], [7.206, 5.99, 23.82], [0.361, 7.123, 18.851], [3.169, 9.592, 20.254], [7.113, 4.352, 19.762], [7.889, 4.43, 17.884], [3.107, 2.45, 20.102], [2.009, 7.888, 19.769], [1.718, 4.014, 19.698], [3.321, 5.991, 22.346], [5.907, 0.738, 23.448], [4.763, 9.488, 23.872], [7.202, 2.487, 23.817], [4.339, 2.492, 18.181], [9.958, 2.332, 17.935], [10.015, 5.986, 23.87], [1.904, 4.238, 21.862], [8.217, 7.659, 18.065], [8.571, 2.485, 22.346], [8.572, 5.986, 22.345], [4.761, 2.491, 23.874], [6.093, 9.352, 19.314], [0.568, 0.586, 17.935], [0.574, 2.299, 19.753], [9.682, 4.234, 22.062], [8.034, 2.554, 20.164], [3.322, 2.49, 22.345], [7.154, 0.737, 21.861], [2.782, 5.87, 20.201], [5.906, 4.239, 23.449], [1.688, 0.428, 16.205], [7.152, 4.24, 21.862], [8.456, 5.925, 20.133], [1.904, 0.74, 21.86], [9.683, 7.737, 22.058], [7.146, 7.796, 19.764], [0.091, 4.34, 18.457], [3.446, 7.641, 18.412], [7.243, 0.603, 19.668], [7.374, 5.643, 15.455], [4.433, 7.74, 22.059], [10.014, 9.486, 23.872], [1.878, 0.64, 19.667], [0.933, 2.472, 16.44], [4.272, 5.831, 18.617], [8.456, 9.432, 20.247], [10.092, 6.576, 16.17], [5.434, 5.081, 12.297], [8.584, 0.768, 18.2], [6.661, 8.972, 13.54], [8.848, 2.797, 16.104], [2.784, 5.775, 12.429], [5.323, 6.029, 16.967], [9.805, 9.29, 18.316], [3.219, 7.697, 13.748], [3.19, 9.754, 15.372], [2.961, 4.224, 18.068], [3.092, 4.342, 15.412], [10.412, 2.708, 14.601], [9.273, 6.755, 13.938], [4.75, 9.404, 17.338], [5.267, 3.938, 19.23], [5.947, 8.083, 15.419], [7.556, 8.151, 10.468]]}, "structure_after_r2SCAN": {"cell_angstrom": [10.5, 10.5, 29.0], "elements": "Si Si O O O O Si Si O Si Si Si O O Si O O O O O Si Si Si O Si Si O O Si Si O Si O O O O O Si Si O O O O O O O O O O O Si O Si O O O Si O O O Si O O O O O O O O Si Si O O O O O O O O Hf Hf O Hf Hf O O Hf O O Hf Hf O O O Hf O O O O O O O Hf O O Hf Hf Hf Hf O O Hf Hf O O O Hf Hf O O O O O O Hf O O Hf Hf O O O O Hf O O Hf O O O Hf O Hf O O Sr O Y O O O Y Sr O O Sr Y Y Sr O O O", "tags": "010100010111011111010101011000001110111100011011101101011010000110011010122222112222222112211212121211111112222112212221112122121212211111221111111111111111111111", "positions_angstrom": [[0.085, 1.847, 6.198], [1.125, 8.291, 9.299], [5.733, 1.923, 8.86], [4.116, 3.082, 12.348], [9.48, 2.924, 5.567], [9.494, 8.159, 6.138], [8.336, 3.964, 6.194], [6.166, 6.218, 15.241], [6.788, 7.422, 5.908], [3.08, 2.734, 11.203], [6.826, 1.31, 9.896], [3.82, 0.151, 14.074], [6.843, 3.628, 5.619], [2.551, 6.402, 15.655], [6.026, 8.727, 10.44], [5.39, 0.028, 13.906], [6.324, 10.296, 10.107], [2.665, 1.184, 10.831], [8.656, 5.58, 6.089], [9.03, 1.401, 13.053], [0.212, 9.227, 6.489], [1.484, 4.787, 12.376], [4.4, 2.756, 8.465], [0.048, 5.464, 11.784], [8.275, 7.118, 6.57], [8.647, 7.237, 9.702], [1.874, 9.156, 10.444], [4.267, 8.167, 5.126], [3.259, 9.254, 5.877], [3.869, 7.798, 8.245], [1.657, 8.867, 5.766], [5.261, 3.991, 5.88], [8.595, 3.827, 12.117], [7.549, 6.851, 13.009], [0.475, 0.078, 12.018], [4.216, 2.88, 5.255], [5.402, 8.392, 11.866], [7.825, 2.456, 12.647], [9.943, 10.474, 13.267], [3.679, 3.343, 9.771], [1.594, 2.156, 5.649], [10.28, 0.24, 6.002], [2.362, 7.375, 8.673], [5.001, 8.03, 9.382], [5.098, 5.731, 14.125], [8.092, 7.309, 8.19], [8.331, 1.56, 9.285], [2.991, 9.999, 12.743], [9.945, 3.642, 9.84], [3.715, 9.208, 7.447], [9.4, 4.644, 10.969], [8.98, 9.232, 13.402], [5.203, 6.975, 5.806], [8.418, 5.724, 10.275], [8.313, 3.641, 7.774], [0.991, 4.363, 13.876], [2.006, 10.382, 11.514], [0.012, 2.103, 7.799], [10.26, 7.536, 9.841], [4.516, 6.73, 7.245], [3.172, 1.799, 5.926], [5.078, 5.465, 5.18], [3.427, 1.845, 7.537], [0.805, 7.537, 14.05], [1.62, 3.411, 11.508], [3.462, 0.288, 5.369], [4.916, 3.97, 7.492], [7.1, 2.944, 13.973], [6.892, 1.999, 11.394], [9.313, 2.744, 8.668], [1.172, 7.2, 15.613], [0.502, 9.185, 8.107], [1.065, 9.144, 19.741], [4.782, 3.922, 21.878], [2.305, 2.166, 23.636], [5.114, 5.671, 23.69], [10.364, 2.164, 23.69], [2.306, 5.669, 23.637], [6.002, 0.948, 18.419], [9.737, 5.698, 17.945], [3.672, 9.168, 22.163], [7.554, 9.17, 23.634], [6.259, 7.417, 23.264], [1.008, 3.913, 23.266], [4.782, 0.419, 21.879], [2.254, 7.419, 21.677], [1.007, 7.415, 23.264], [1.088, 8.646, 16.447], [3.264, 0.553, 17.666], [1.01, 0.414, 23.266], [8.922, 9.167, 22.163], [2.965, 1.416, 14.663], [6.144, 5.949, 19.528], [10.034, 0.416, 21.878], [7.186, 3.576, 15.956], [7.504, 7.415, 21.677], [0.288, 0.356, 14.604], [2.305, 9.166, 23.636], [5.397, 2.751, 16.292], [7.556, 5.67, 23.637], [0.706, 6.803, 18.704], [3.512, 9.268, 20.053], [7.384, 4.073, 19.598], [8.088, 4.326, 17.748], [3.412, 2.144, 19.938], [2.373, 7.559, 19.579], [2.01, 3.706, 19.536], [3.671, 5.67, 22.163], [6.257, 0.417, 23.265], [5.114, 9.167, 23.69], [7.552, 2.166, 23.635], [4.566, 2.169, 18.012], [10.123, 1.999, 17.947], [10.365, 5.665, 23.688], [2.254, 3.918, 21.68], [8.518, 7.356, 17.922], [8.921, 2.164, 22.164], [8.922, 5.665, 22.163], [5.112, 2.171, 23.691], [6.382, 9.035, 19.144], [0.781, 0.283, 17.855], [0.883, 1.977, 19.66], [10.032, 3.913, 21.879], [8.41, 2.259, 19.874], [3.672, 2.17, 22.163], [7.504, 0.417, 21.679], [3.146, 5.552, 20.009], [6.257, 3.919, 23.266], [1.829, 0.191, 16.082], [7.502, 3.919, 21.68], [8.755, 5.636, 19.999], [2.254, 0.42, 21.678], [10.033, 7.416, 21.876], [7.437, 7.484, 19.593], [0.3, 4.018, 18.428], [3.785, 7.292, 18.165], [7.497, 0.268, 19.49], [7.639, 5.422, 15.182], [4.783, 7.419, 21.876], [10.364, 9.165, 23.69], [2.162, 0.317, 19.516], [1.057, 2.209, 16.417], [4.572, 5.478, 18.358], [8.753, 9.117, 20.083], [10.335, 6.267, 16.062], [5.497, 5.068, 11.96], [8.802, 0.373, 18.018], [6.825, 8.82, 13.483], [8.934, 2.571, 16.15], [2.773, 5.688, 12.23], [5.605, 5.442, 16.609], [10.095, 8.955, 18.19], [3.328, 7.557, 13.555], [3.349, 9.542, 15.231], [3.21, 3.912, 17.884], [3.417, 4.054, 15.055], [10.487, 2.593, 14.665], [9.379, 6.463, 13.855], [4.982, 9.188, 17.193], [5.563, 3.618, 19.021], [6.2, 7.828, 15.387], [7.59, 8.19, 10.447]]}, "run_times": ["melt and quench of 2 cells with the learned potential PET-MAD, 64 runs (162 atoms): 1,998 to 7,492 s each on 4 vCPUs (AMD EPYC, Intel Xeon).", "r²SCAN relaxation, 128 runs (162 atoms): 122 to 1,138 s each on 16 vCPUs (AMD EPYC, Intel Xeon).", "HSE06 single point, 4 runs (162 atoms): 464 to 1,174 s each on 16 vCPUs (AMD EPYC, Intel Xeon)."]}